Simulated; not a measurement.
{"formula": "GaSiO3", "space_group": "P-31m", "property": "vacancy", "of": {"defect": "Si vacancy", "ends_as": "Ga on Si's site beside a vacancy of Ga", "charge": 0}, "method": {"name": "r²SCAN supercell, relaxed in a fixed cell", "program": "dft", "known_error": "In 25 pure metals the vacancy's energy was 0.3 eV from the measured one on average and up to 1.1 eV off, and five vacancies other than O's in compounds with a gap were 0.2 to 1.1 eV too low; no alloy or metallic compound was checked, and of magnetic compounds only two oxides, whose O vacancies were 0.3 and 0.9 eV too high."}, "notes": ["Those differ slightly, which adds to the error of any difference between the runs, and can by itself fail a check.", "It is in a supercell of 80 atoms that repeats every 10.1 Å.", "In the compound the chemical potential of Si is at most its element's, and wherever it is lower, the vacancy costs less by as much.", "Only the neutral defect was calculated, though in a crystal with a gap a charged one may cost less.", "The remaining notes are on the crystal's structure and ground state.", "The gap in r²SCAN is typically 20 to 30% too narrow, by our tests."], "caution": "Some of these results are doubtful; see the notes after them.", "values": {"formation_energy_with_its_atom_put_in_its_element_eV": 11.39, "the_same_with_no_atom_moved_eV": 15.48, "element_as": "Si (space group Fd-3m)", "change_of_net_moment_muB": null}, "structure": {"cell": {"a": 4.656, "c": 6.083}, "sites": [["Ga", "2e", 0, 0, 0.3036], ["Si", "2c", "1/3", "2/3", 0], ["O", "6k", 0.3648, 0, 0.16]], "relaxed_in": "r²SCAN", "starting_structure": "a calculated one from the Alexandria database"}, "ground_state": {"method": "r²SCAN", "program": "dft", "energy_above_hull_meV_per_atom": 59, "magnetic_order": "none"}, "notes_on_the_results": {"notes": ["Relaxing moves the nearest atoms: 6 O by 0.11 to 0.22 Å outwards. One Ga atom moves into the empty site and leaves its own, so the defect is an antisite beside a vacancy of Ga. The distances that shorten by 0.4 Å or more, to under 3.6 Å, are 1 Ga–O from 3.29 to 1.89 Å, 1 Ga–O from 3.08 to 1.90 Å, 1 Ga–O from 4.96 to 1.93 Å, 2 Ga–O from 4.13 to 1.94 Å, 1 Ga–Si from 5.68 to 2.70 Å, 2 Ga–Si from 3.26 to 2.72 Å and 12 more, which may include new bonds.", "It has a moment of 1.66 μB. This cell's electrons don't divide between the spins in whole numbers, as a lone defect's would, so its moment is unsure. The crystal's gap in r²SCAN is 4.58 eV, and the vacancy leaves 1.0 empty states in it, about 0.4 eV above the valence band, and 2.0 empty states in it, about 3.0 eV above the valence band, and 1.0 holes in the valence band or near it. Electrons or holes crowd the band of so small a cell, and an estimate of that, 0.17 eV, has been taken off the energy. Even so, the vacancy's energy can lie 0.5 eV from a lone one's.", "Many real oxides, nitrides and halides trap a hole on one or two anions beside a cation's vacancy, and a functional without exact exchange tends to spread it. So such a vacancy's empty levels may lie much deeper in the gap, and nothing here shows that it is a shallow acceptor.", "A learned potential (PET-OMat) gave DFT its first guess. It also pushed the atoms around this vacancy to look for other minima, and the lowest that it reached in that way led DFT to the same energy as another starting structure. Seven further starting structures for DFT had a new bond or two between the vacancy's anions, or one anion moved into the empty site. Those gave no clearly lower form. The potential also relaxed nearby atoms of other elements into the empty site. Only its lowest result was a further starting structure for DFT, with one Ga moved in from 3.3 Å away. That led to the lowest form. No run began with a new bond between the anions around the site that the Ga left, which might lower the form with the moved Ga. A form with the site still empty could persist behind a barrier, which wasn't calculated. Such a search can miss a still lower form. Also relaxed: the same site from its first guess, 3.15 eV higher (its largest move is O's 0.25 Å); the same site from a starting structure with an anion in the empty site, 3.57 eV higher (its largest move is O's 1.46 Å and its shortest new contact is O–O at 1.45 Å). Part of that comparison is only on the relaxation's coarser k-points."]}, "run_times": {"this_property": ["The learned potential PET-OMat, relaxations of a supercell with a vacancy (79 atoms, 1 defect position): 57 s on 16 vCPUs (Intel Xeon).", "r²SCAN relaxation in a fixed cell, 10 runs (79 atoms, 9 k-points): from 15 s (7 steps) to 3.4 min (spin-polarised, 13 steps) on 16 vCPUs, summing to 14 min.", "r²SCAN relaxation in a fixed cell, 7 runs (79 atoms, 9 k-points): from 79 s (8 steps) to 3.1 min (16 steps) on 4 vCPUs, summing to 15 min.", "r²SCAN single point, 15 runs (79 atoms, spin-polarised): from 18 s to 88 s (both of those: 9 k-points) on 16 vCPUs, summing to 13 min.", "r²SCAN single point, 17 runs: from 9 s (10 atoms, 216 k-points) to 7.8 min (79 atoms, 9 k-points, spin-polarised) on 4 vCPUs, summing to 35 min.", "r²SCAN single point, 3 runs (79 atoms, 9 k-points, spin-polarised): 4 to 5 s each on one H100 GPU, summing to 14 s.", "r²SCAN single point, 2 runs (79 atoms, 9 k-points, spin-polarised): 12 to 18 min each on 4 vCPUs (Intel Xeon).", "r²SCAN single point (79 atoms, 9 k-points, spin-polarised): 3.3 min on 16 vCPUs (Intel Xeon).", "r²SCAN relaxation in a fixed cell, 2 runs (9 k-points): 2.4 min (80 atoms, 6 steps) and 3.1 min (79 atoms, 7 steps) on 4 vCPUs (Intel Xeon).", "r²SCAN relaxation in a fixed cell (79 atoms, 9 k-points, spin-polarised, 8 steps): 92 s on 16 vCPUs (Intel Xeon).", "r²SCAN single point, 6 runs (79 atoms, 9 k-points, spin-polarised): 3.4 to 28 min each on 4 vCPUs (Intel Xeon), summing to 58 min.", "r²SCAN single point (79 atoms, 3×3×3 k-mesh, spin-polarised): 2.6 min on 16 vCPUs (Intel Xeon).", "Together these used 19 vCPU-hours and 14 s of an H100.", "Its runs, timed or not, include those on the perfect crystal, but not any shared ones behind its element's energy.", "Besides those, the learned potential PET-OMat, relaxations with an atom of another element moved into the empty site: 10 min on 16 vCPUs (Intel Xeon), for 64 vacancies at once."]}}